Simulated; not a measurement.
{"formula": "Sr3LaMg4", "space_group": "P4/mmm", "property": "relaxed structure and formation energy", "method": {"name": "r²SCAN", "program": "dft", "known_error": "On alloys and other crystals with few anions or none in our tests, it missed measured formation enthalpies by 0.05 eV per atom and volumes by 1.5% on average. Its competing phases and elements may have used any of our builds. Put on one zero, their energies agreed within 0.13 meV per atom in nine of ten, but about one magnetic run in fifty ended in another state."}, "notes": ["A learned potential took the relaxation's first steps, and DFT finished it. No distortion of lower symmetry was looked for, except any that an order of spins or orbitals brings, so the crystal may be unstable against one.", "The hull is built from a list of measured and predicted phases of these elements, in the same method. Most of those were relaxed by a learned potential and then loosely by DFT, which in a few left the potential's cell as it was.", "The states at the Fermi level are averaged over about 0.1 eV.", "A label such as Sr1 counts that element's sites, in the structure's order.", "The formation energy is relative to fcc Sr (ferromagnetic in r²SCAN, unlike the real metal; the moments lower that metal by about 8 meV per Sr atom), double hcp La and hcp Mg.", "Our list of phases has no other structure of this formula, so none was compared."], "caution": "Some of these results are doubtful; see the notes after them.", "structure": {"cell": {"a": 4.142, "c": 16.576}, "sites": [["Sr", "1a", 0, 0, 0], ["Sr", "2g", 0, 0, 0.2565], ["La", "1b", 0, 0, 0.5], ["Mg", "2h", 0.5, 0.5, 0.1265], ["Mg", "2h", 0.5, 0.5, 0.3875]], "relaxed_in": "r²SCAN", "before_relaxation": {"source": "a calculated one from the Alexandria database", "space_group": "P4/mmm", "cell": {"a": 4.121, "c": 16.52}, "sites": [["Sr", "1a", 0, 0, 0], ["Sr", "2g", 0, 0, 0.2572], ["La", "1b", 0, 0, 0.5], ["Mg", "2h", 0.5, 0.5, 0.1282], ["Mg", "2h", 0.5, 0.5, 0.3887]]}}, "values": {"formation_energy_eV_per_atom": -0.059, "energy_above_hull_meV_per_atom": 39, "cohesive_energy_eV_per_atom": 2.08, "band_gap_eV": 0.0, "states_at_fermi_level_per_eV_per_atom": 0.85, "unenhanced_sommerfeld_coefficient_mJ_per_K2_per_mol_of_atoms": 2.0, "density_g_per_cm3": 2.91, "volume_Å3_per_atom": 35.55, "magnetic_order": "ferromagnetic", "kind_of_order_is_decided_in_this_method": false, "net_moment_μB_per_formula_unit": 0.43, "dimensions_of_bonding": 3, "is_polar": false, "nearest_neighbours_Å": {"La–Mg": 3.47, "Sr–Mg": 3.6}, "neighbours": {"Sr1": "8 Mg at 3.60 Å and 6 Sr (4 at 4.14 and 2 at 4.25 Å)", "Sr2": "8 Mg (4 at 3.64 and 4 at 3.65 Å), 1 La at 4.04 Å and 5 Sr (4 at 4.14 and 1 at 4.25 Å)", "La": "8 Mg at 3.47 Å and 2 Sr at 4.04 Å", "Mg1": "8 Sr (4 at 3.60 and 4 at 3.64 Å)", "Mg2": "4 La at 3.47 Å and 4 Sr at 3.65 Å"}, "shortest_distances_of_other_pairs_Å": {"Mg–Mg": 3.73}, "energy_above_that_mixture_meV_per_atom": 39}, "notes_on_the_results": {"notes": ["The relaxed crystal is itself among the listed phases, one from Alexandria.", "The magnetic order is undecided, since the lowest states are too close to rank with confidence. DFT often gives a metal weak moments that the real one lacks, so this one's may not be real."]}, "run_times": {"relaxation_and_ground_state": ["The learned potential PET-MAD, first guess at the structure, which DFT may not use (8 atoms): 16 s on 4 vCPUs (AMD EPYC).", "r²SCAN single point, 7 runs: from 10 s (8 atoms, 144 k-points, light settings) to 30 s (16 atoms, 72 k-points, spin-polarised, light settings) on 4 vCPUs (AMD EPYC), summing to 2.4 min.", "r²SCAN single point, 3 runs (spin-polarised, light settings): from 13 s (16 atoms, 72 k-points) to 43 s (32 atoms, 64 k-points) on 16 vCPUs (AMD EPYC), summing to 72 s.", "r²SCAN relaxation, 3 runs (spin-polarised): from 20 s (8 atoms, 243 k-points, 5 steps) to 31 s (8 atoms, 288 k-points, 5 steps) on 16 vCPUs (AMD EPYC), summing to 80 s.", "r²SCAN single point with band energies (8 atoms, 288 k-points, bands at 102 k-points, spin-polarised): 24 s on 16 vCPUs (AMD EPYC).", "Together these used 57 vCPU-minutes."]}}